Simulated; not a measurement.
{"material": "amorphous SiO₂/largely crystalline HfO₂ with an oxide layer of 75% Sn and 25% Li", "family": "dipole layers between amorphous silica and largely crystalline hafnia", "design": {"dopant": "Sn", "codopant": "Li", "share": 25}, "added_cations_1e14_per_cm2": {"Li": 1.81, "Sn": 5.44}, "method": "Learned potentials made this structure. NEP89 quenched the two films, and PET-MAD relaxed them, and then, with every mass set to 25 u, melted the middle of the stack at 5000 K, held it at 3200 K for 4.5 ps, cooled it to 1400 K in 9 ps and then to 100 K, and relaxed it. r²SCAN at 500 eV (PAW, Γ point, dipole correction) then relaxed it for up to 12 steps, towards 0.12 eV/Å. Atoms tagged 0 stayed where the potentials put them, and those tagged 2 moved as one body. The undoped stacks' and crystalline oxides' values were calculated beforehand in the DFT code, with the same PAW files. A threshold shift is the vacuum step of a blank, which is the same stack with a layer of HfO₂, less this stack's.", "check_against_measurements": "This method missed its check: for six elements, differences between mean shifts were 0.32 V off, where 0.25 was allowed and predicting no change gives 0.44. That supports a large change's direction, and not its size. The other quantities are unchecked. No measured shift was compared for Li. No measured shift was compared for Sn.", "limits": "There is no silicon channel, gate metal or fixed charge, and the layer was put at the interface by hand. The potentials have no explicit long-range electrostatics. PET-MAD's energies favour large dipoles more than r²SCAN's do, so it probably exaggerates differences between layers. The slab's free faces can set its gap. The melt's height is fixed by an assumed volume for each oxide, which the added thickness mostly repeats.", "note": "This is one small glass. Its step scatters from glass to glass by 0.6 to 1.2 V, depending on the layer, so only the mean of many is a prediction. A state's shares are as the DFT code divides it among the atoms, and another division would give other shares.", "zero_of_the_shifts": "The blank only adds HfO₂ to HfO₂, which should shift nothing, yet its vacuum step lies 0.26 ± 0.05 V from that of the stack with no layer, for an unknown cause. So the zero of these shifts is unsure by about that much, and those from the blank were mostly more negative than the measured ones.", "threshold_shift_of_all_cells_V": {"mean": -0.307, "standard_error": 0.076, "cells": 122, "mean_from_the_stack_with_no_layer": -0.059}, "r2SCAN": {"vacuum_step_hafnia_less_silica_eV": -2.18, "slab_gap_eV": 3.064, "highest_filled_state_shares": {"Si": 0.01, "O": 0.94, "Hf": 0.03, "Sn": 0.01, "Li": 0.02}, "lowest_empty_state_shares": {"Si": 0.02, "O": 0.57, "Hf": 0.04, "Sn": 0.36, "Li": 0.01}, "threshold_shift_V": 0.553, "largest_force_left_eV_per_angstrom": 0.078, "dopants": {"Li": {"effective_coordination_number": 3.43, "oxygen_bond_angstrom": 1.983, "share_of_its_oxygens_on_Si": 0.2, "share_of_its_oxygens_on_Hf": 1.0}, "Sn": {"effective_coordination_number": 4.35, "oxygen_bond_angstrom": 1.999, "share_of_its_oxygens_on_Si": 0.43, "share_of_its_oxygens_on_Hf": 0.48}}, "Si_O_Si_bridges": 43, "oxygens_on_one_Si": 10, "O_O_bonds": 0}, "structure_from_the_learned_potentials": {"cell_angstrom": [10.5, 10.5, 29.0], "elements": "Si Si O O Si O O Si O Si Si Si O O O O Si Si O O O O Si O O O O O Si O Si O O O O O Si O Si O Si O O O O O O O O O Si O Si Si Si Si O Si O O O O O Si Si O O O O O O Si O O O O O O Hf O O O O O Hf O O Hf O Hf O O Hf O O O Hf Hf O Hf Hf O O Hf O O O O Hf Hf O Hf Hf Hf O O O O Hf O O O O O O O Hf O Hf Hf O O Hf O O O O Hf Hf Hf O Hf O O O Sn O O O O Sn O O Sn O O Sn O Sn Li O Li O Sn O", "tags": "100111101110010111010010101001011010100111000111111010001110000100111010112212212112222221111121121222211212222121211112221111112122212121211122111111111111111111111", "positions_angstrom": [[9.816, 5.204, 13.225], [10.06, 7.42, 6.413], [2.42, 7.739, 7.551], [3.658, 8.189, 9.894], [3.118, 1.682, 11.882], [0.712, 3.507, 9.606], [6.108, 5.639, 10.045], [6.4, 3.985, 6.959], [6.076, 10.284, 10.945], [2.402, 1.693, 14.644], [8.498, 2.393, 11.272], [7.18, 6.887, 6.106], [9.618, 8.591, 7.465], [2.619, 0.815, 10.626], [2.889, 2.609, 8.475], [0.712, 9.724, 10.297], [0.732, 3.421, 11.241], [7.546, 4.986, 9.637], [6.654, 5.325, 6.017], [0.306, 4.78, 12.006], [2.307, 5.9, 5.756], [6.117, 7.909, 5.376], [4.925, 5.166, 11.052], [0.992, 3.598, 6.949], [4.154, 4.091, 10.122], [8.722, 7.001, 5.547], [9.854, 7.94, 11.5], [6.251, 1.048, 8.523], [8.091, 9.01, 7.829], [0.066, 6.282, 14.167], [3.432, 8.661, 8.401], [2.193, 3.014, 11.801], [4.698, 2.008, 11.891], [0.709, 1.144, 8.397], [4.771, 7.64, 19.09], [4.889, 4.062, 7.529], [8.514, 7.061, 11.371], [2.571, 5.163, 8.23], [4.986, 8.916, 6.001], [2.006, 8.128, 11.962], [1.67, 0.212, 9.435], [2.944, 0.91, 13.328], [0.806, 8.001, 5.509], [0.138, 6.085, 7.174], [6.625, 2.439, 6.378], [10.124, 6.012, 17.564], [8.209, 1.274, 10.171], [8.013, 3.814, 10.657], [0.337, 9.821, 13.08], [8.528, 6.263, 9.933], [3.492, 7.8, 11.445], [2.778, 10.134, 8.394], [0.599, 8.941, 11.748], [1.266, 2.675, 8.284], [3.678, 4.028, 8.595], [6.469, 0.862, 6.898], [5.614, 4.656, 12.415], [6.149, 9.126, 12.088], [7.652, 2.059, 12.596], [7.447, 4.266, 8.158], [7.717, 10.283, 6.842], [4.834, 8.659, 7.607], [3.55, 8.438, 5.314], [7.024, 0.291, 9.752], [1.484, 5.181, 7.004], [7.299, 7.582, 7.592], [4.194, 5.848, 14.725], [7.814, 9.443, 9.322], [7.175, 7.944, 11.657], [5.354, 0.035, 5.973], [4.634, 8.574, 12.291], [2.321, 7.546, 5.936], [9.257, 4.031, 14.216], [6.431, 0.709, 16.155], [3.612, 4.454, 23.635], [6.057, 7.949, 23.682], [7.849, 0.981, 19.931], [6.377, 6.197, 21.87], [7.494, 0.949, 22.15], [1.248, 4.358, 16.041], [3.656, 6.194, 21.674], [2.562, 9.76, 17.975], [5.464, 10.039, 18.841], [8.911, 9.696, 21.673], [7.494, 4.448, 22.156], [8.865, 7.949, 23.631], [3.611, 0.95, 23.625], [2.245, 7.946, 22.152], [6.052, 0.944, 23.675], [1.034, 4.477, 18.102], [5.33, 2.377, 18.612], [10.427, 2.693, 17.585], [9.277, 9.747, 19.458], [8.888, 8.808, 15.232], [8.858, 0.951, 23.627], [6.074, 8.202, 16.341], [9.728, 6.954, 15.764], [10.159, 6.196, 23.259], [7.873, 9.667, 17.959], [2.245, 4.448, 22.156], [4.91, 9.694, 23.254], [6.376, 2.699, 21.868], [1.131, 9.697, 21.872], [6.437, 4.288, 18.449], [7.792, 2.803, 17.974], [6.056, 4.444, 23.686], [10.075, 2.336, 11.597], [8.904, 2.702, 21.674], [4.908, 6.195, 23.262], [2.242, 0.949, 22.154], [3.655, 2.705, 21.676], [9.039, 6.29, 19.48], [7.497, 7.946, 22.156], [3.682, 2.858, 19.589], [1.126, 6.196, 21.865], [10.478, 1.118, 19.75], [3.815, 6.234, 11.502], [10.173, 7.94, 19.432], [9.142, 2.696, 19.535], [8.863, 4.454, 23.632], [3.658, 9.694, 21.67], [1.125, 2.697, 21.865], [2.759, 0.95, 19.926], [6.587, 9.813, 13.473], [4.87, 4.643, 19.676], [10.175, 4.484, 19.622], [1.332, 0.938, 18.182], [5.229, 4.821, 16.902], [10.158, 9.696, 23.261], [3.502, 6.174, 19.544], [0.807, 7.944, 23.682], [0.801, 0.949, 23.683], [4.907, 2.697, 23.261], [7.35, 6.195, 18.244], [0.806, 4.445, 23.682], [7.71, 4.364, 20.07], [3.614, 7.948, 23.624], [3.69, 9.488, 19.541], [10.156, 2.697, 23.259], [6.525, 8.135, 18.293], [2.449, 2.8, 18.019], [6.713, 0.972, 18.069], [6.381, 9.695, 21.862], [8.904, 6.199, 21.673], [2.456, 7.881, 20.055], [0.066, 10.013, 15.05], [9.38, 1.053, 15.41], [3.535, 2.73, 15.199], [1.064, 2.418, 14.163], [1.854, 0.57, 15.768], [10.202, 2.869, 15.471], [10.445, 10.089, 17.801], [6.38, 3.534, 14.849], [7.07, 9.579, 15.33], [2.706, 5.698, 17.72], [7.86, 6.253, 15.429], [6.116, 5.478, 15.135], [2.316, 4.461, 20.006], [5.961, 2.849, 13.101], [2.566, 9.183, 16.15], [7.715, 8.011, 20.032], [0.938, 8.424, 17.978], [8.523, 5.932, 12.55], [3.297, 4.584, 15.971], [0.832, 8.34, 15.91]]}, "structure_after_r2SCAN": {"cell_angstrom": [10.5, 10.5, 29.0], "elements": "Si Si O O Si O O Si O Si Si Si O O O O Si Si O O O O Si O O O O O Si O Si O O O O O Si O Si O Si O O O O O O O O O Si O Si Si Si Si O Si O O O O O Si Si O O O O O O Si O O O O O O Hf O O O O O Hf O O Hf O Hf O O Hf O O O Hf Hf O Hf Hf O O Hf O O O O Hf Hf O Hf Hf Hf O O O O Hf O O O O O O O Hf O Hf Hf O O Hf O O O O Hf Hf Hf O Hf O O O Sn O O O O Sn O O Sn O O Sn O Sn Li O Li O Sn O", "tags": "100111101110010111010010101001011010100111000111111010001110000100111010112212212112222221111121121222211212222121211112221111112122212121211122111111111111111111111", "positions_angstrom": [[9.633, 5.283, 13.087], [10.06, 7.42, 6.413], [2.42, 7.739, 7.551], [3.613, 8.171, 9.894], [3.012, 1.711, 11.898], [0.688, 3.509, 9.591], [6.065, 5.621, 10.078], [6.4, 3.985, 6.959], [5.867, 10.242, 10.806], [2.085, 1.787, 14.582], [8.414, 2.411, 11.309], [7.18, 6.887, 6.106], [9.618, 8.591, 7.465], [2.554, 0.843, 10.631], [2.889, 2.609, 8.475], [0.685, 9.712, 10.244], [0.65, 3.441, 11.22], [7.502, 4.989, 9.628], [6.654, 5.325, 6.017], [0.182, 4.814, 11.942], [2.307, 5.9, 5.756], [6.117, 7.909, 5.376], [4.868, 5.154, 11.068], [0.992, 3.598, 6.949], [4.141, 4.057, 10.131], [8.722, 7.001, 5.547], [9.721, 7.994, 11.414], [6.251, 1.048, 8.523], [8.091, 9.01, 7.829], [-0.168, 6.389, 14.035], [3.432, 8.661, 8.401], [2.116, 3.064, 11.805], [4.604, 1.984, 11.969], [0.709, 1.144, 8.397], [4.313, 7.76, 18.86], [4.889, 4.062, 7.529], [8.378, 7.137, 11.252], [2.571, 5.163, 8.23], [4.986, 8.916, 6.001], [1.882, 8.094, 11.924], [1.656, 0.209, 9.419], [2.73, 0.968, 13.341], [0.806, 8.001, 5.509], [0.138, 6.085, 7.174], [6.625, 2.439, 6.378], [9.696, 6.125, 17.39], [8.094, 1.223, 10.301], [7.965, 3.818, 10.645], [0.207, 9.854, 12.993], [8.451, 6.303, 9.839], [3.376, 7.765, 11.43], [2.778, 10.134, 8.394], [0.498, 8.944, 11.684], [1.266, 2.675, 8.284], [3.678, 4.028, 8.595], [6.469, 0.862, 6.898], [5.53, 4.662, 12.47], [5.979, 9.148, 11.997], [7.589, 2.145, 12.665], [7.447, 4.266, 8.158], [7.717, 10.283, 6.842], [4.834, 8.659, 7.607], [3.55, 8.438, 5.314], [6.956, 0.263, 9.752], [1.484, 5.181, 7.004], [7.299, 7.582, 7.592], [3.802, 5.907, 14.449], [7.802, 9.447, 9.322], [7.03, 7.992, 11.565], [5.354, 0.035, 5.973], [4.503, 8.546, 12.3], [2.321, 7.546, 5.936], [8.976, 4.158, 14.07], [6.003, 0.827, 15.904], [3.139, 4.575, 23.415], [5.584, 8.069, 23.463], [7.363, 1.088, 19.699], [5.904, 6.317, 21.651], [7.02, 1.069, 21.931], [0.846, 4.462, 15.867], [3.183, 6.314, 21.455], [2.102, 9.843, 17.806], [5.006, 10.156, 18.6], [8.437, 9.817, 21.454], [7.021, 4.568, 21.937], [8.391, 8.07, 23.412], [3.138, 1.07, 23.406], [1.772, 8.066, 21.932], [5.579, 1.065, 23.456], [0.59, 4.589, 17.914], [4.853, 2.51, 18.361], [9.97, 2.81, 17.387], [8.798, 9.87, 19.232], [8.552, 8.885, 15.068], [8.385, 1.071, 23.407], [5.661, 8.3, 16.101], [9.354, 7.025, 15.568], [9.685, 6.317, 23.04], [7.412, 9.788, 17.698], [1.772, 4.568, 21.937], [4.437, 9.815, 23.034], [5.902, 2.819, 21.648], [0.657, 9.818, 21.653], [5.974, 4.407, 18.214], [7.331, 2.914, 17.761], [5.583, 4.564, 23.466], [10.002, 2.349, 11.574], [8.431, 2.822, 21.454], [4.434, 6.316, 23.042], [1.769, 1.069, 21.935], [3.182, 2.825, 21.456], [8.582, 6.397, 19.265], [7.024, 8.067, 21.936], [3.225, 2.979, 19.376], [0.653, 6.317, 21.646], [10.002, 1.23, 19.553], [3.728, 6.203, 11.483], [9.69, 8.063, 19.249], [8.673, 2.811, 19.318], [8.389, 4.575, 23.412], [3.185, 9.815, 21.45], [0.652, 2.818, 21.645], [2.307, 1.06, 19.723], [6.428, 9.939, 13.318], [4.41, 4.757, 19.451], [9.711, 4.584, 19.426], [0.892, 1.031, 17.998], [4.789, 5.068, 16.701], [9.684, 9.817, 23.042], [3.058, 6.298, 19.328], [0.334, 8.065, 23.462], [0.328, 1.069, 23.464], [4.434, 2.818, 23.041], [6.918, 6.314, 18.024], [0.332, 4.565, 23.463], [7.232, 4.483, 19.847], [3.141, 8.068, 23.405], [3.248, 9.593, 19.339], [9.683, 2.818, 23.039], [6.066, 8.24, 18.064], [1.971, 2.895, 17.852], [6.23, 1.106, 17.834], [5.908, 9.816, 21.643], [8.431, 6.319, 21.454], [2.0, 7.989, 19.844], [-0.268, 10.075, 14.911], [9.032, 1.113, 15.201], [3.168, 2.845, 15.18], [0.762, 2.488, 14.03], [1.466, 0.687, 15.693], [9.847, 2.926, 15.285], [9.992, 10.193, 17.601], [6.097, 3.618, 14.914], [6.756, 9.684, 15.202], [2.259, 5.824, 17.512], [7.478, 6.363, 15.183], [5.728, 5.583, 14.887], [1.853, 4.593, 19.788], [5.861, 2.822, 13.178], [2.213, 9.267, 16.01], [7.232, 8.147, 19.806], [0.49, 8.528, 17.815], [8.353, 5.99, 12.399], [2.88, 4.75, 15.768], [0.464, 8.413, 15.797]]}, "run_times": ["melt and quench of 2 cells with the learned potential PET-MAD, 64 runs (165 atoms): 2,043 to 7,352 s each on 4 vCPUs (AMD EPYC, Intel Xeon).", "r²SCAN relaxation, 126 runs (165 atoms): 115 to 735 s each on 16 vCPUs (AMD EPYC, Intel Xeon).", "HSE06 single point, 3 runs (165 atoms): 440 to 572 s each on 16 vCPUs (AMD EPYC)."]}